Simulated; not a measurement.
{"formula": "CoGaSn", "space_group": "C2/m", "property": "Mössbauer parameters", "of": {"nucleus": "119Sn"}, "method": {"name": "r²SCAN", "program": "dft", "known_error": "In our tests its isomer shifts missed 27 measured ones by 0.12 mm/s on average, and its splittings were typically a quarter off, and too large for tin(II)."}, "notes": ["The parameters are for atoms at rest. Velocities are for the γ ray of 23.87 keV. The splitting has the sign of eQVzz, for the excited level's tabulated quadrupole moment Q of −132 mb (Stone, IAEA, INDC(NDS)-0833, 2021).", "The hyperfine field rests on the calculated magnetic order, leaves out its orbital and dipolar parts, and isn't given as a value. At Sb in Pd₂MnSb it was 15% too large (Phys. Rev. C 13, OSTI 7362589).", "The isomer shift is against CaSnO₃ or SnO₂, from the density at the nucleus by a straight line that is fitted to the measured shifts of 27 sites. How well it ranks similar crystals hasn't been tested.", "Spin–orbit coupling is left out, which can move the gradients at and beside Sn. In our tests it moved some heavy elements' by next to nothing, and Bi's in Bi₂Se₃ by over half.", "The gradients are those of the magnetic state, whose order, uneven filling of the orbitals or slight distortion can give a site a gradient or an asymmetry that the structure's symmetry forbids.", "The remaining notes are on the crystal's structure and ground state.", "r²SCAN puts the magnetic metals Cr, Fe and Co too low in energy beside many of their compounds, so one that has been made can seem unstable, most of all where that element is among its competing phases. r²SCAN puts grey tin, the reference for Sn, about 0.1 eV per atom too far below white tin, the metal (against the real difference in Mehl et al., arXiv:2010.07168). So a metal's formation energy can be about 0.1 eV too high for each Sn atom, as our fit to measured intermetallics also finds, with a wide scatter. That changes its energy above the hull only where elemental Sn is a competing phase.", "r²SCAN can give a metal moments that are too large, or that the real one lacks, and can choose the wrong order."], "values": {"sites": {"Sn": {"isomer_shift_mm_per_s": 1.99, "quadrupole_splitting_mm_per_s": 1.29, "Vzz_1e21_V_per_m2": -14.9, "asymmetry": 0.52, "Vzz_axis": "along a (towards a neighbouring Co)", "contact_hyperfine_field_T": null}}}, "structure": {"cell": {"a": 9.15, "b": 3.324, "c": 7.317, "beta": 118.85}, "sites": [["Co", "4i", 0.1512, 0, 0.1923], ["Ga", "4i", 0.1607, 0, 0.551], ["Sn", "4i", 0.4131, 0, 0.1387]], "relaxed_in": "r²SCAN", "starting_structure": "a calculated one from the Alexandria database"}, "ground_state": {"method": "r²SCAN", "program": "dft", "energy_above_hull_meV_per_atom": 159, "magnetic_order": "antiferromagnetic"}, "notes_on_the_results": {"notes": ["At Sn the calculation gives a contact hyperfine field of size 12.9 T.", "By Löwdin's projections, Sn's valence shell holds 1.43 s and 2.57 p electrons, of which the p orbital along the axis of Vzz holds 0.95 electrons, and the two across it 0.81 each on average. These counts move charge from anions to cations, so they compare only between sites with like neighbours, and to about 0.03 electron. In our tests an imbalance of under 0.2 electron followed the gradient poorly. In a few test crystals an s electron was worth about +3.6 mm/s of shift, and a p electron −0.4."]}, "run_times": {"this_property": ["r²SCAN single point with electric field gradients, 2 runs (12 atoms, spin-polarised): 62 s (480 k-points) and 2.0 min (1,152 k-points) on 16 vCPUs (AMD EPYC).", "r²SCAN single point (12 atoms, 576 k-points, spin-polarised): 75 s on 16 vCPUs (AMD EPYC).", "Together these used 69 vCPU-minutes."]}}